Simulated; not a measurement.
{"formula": "Sr2Ge", "space_group": "Pnma", "property": "refractive index and optical absorption", "method": {"name": "r²SCAN by independent particles, moved to HSE06's gap, without excitons, local fields, phonons or spin–orbit coupling", "program": "dft", "known_error": "In our tests on 54 crystals with direct gaps over 1.2 eV, it missed the refractive index measured below the gap by 3% on average, while Abbe numbers were about a quarter too high, and absorption near the edge was often only half the measured."}, "values": {"refractive_index_at_long_wavelengths": 3.58, "electronic_permittivity": 12.8, "refractive_index_at_589_nm": 4.18, "refractive_index_at_589_nm_by_polarisation": {"along a": 3.93, "along b": 3.91, "along c": 4.65}, "birefringence_at_long_wavelengths": 0.077, "birefringence_at_589_nm": 0.739, "abbe_number": null, "onset_of_direct_absorption_at_1_per_μm_eV": 0.85, "onset_above_band_gap_eV": 0.03, "onset_of_direct_absorption_at_10_per_μm_eV": 1.61, "direct_absorption_at_589_nm_per_μm": 53, "efficiency_of_an_ideal_solar_cell_0.5_μm_thick_by_direct_absorption_percent": 25.1}, "structure": {"cell": {"a": 8.158, "b": 5.163, "c": 9.598}, "sites": [["Sr", "4c", 0.0178, 0.25, 0.1733], ["Sr", "4c", 0.1503, 0.25, 0.5791], ["Ge", "4c", 0.2532, 0.25, 0.8992]], "relaxed_in": "r²SCAN", "starting_structure": "a measured one from the Crystallography Open Database"}, "ground_state": {"method": "r²SCAN", "program": "dft", "energy_above_hull_meV_per_atom": 0, "magnetic_order": "none"}, "notes_on_the_results": {"notes": ["Every transition is moved up by 0.14 eV, which makes the least direct gap 0.81 eV, as in HSE06. That is also its band gap.", "The transition across r²SCAN's least direct gap, at Γ, is allowed: its Kane energy 2|p|²/m is 1.8 eV, as a mean over polarisations (0.00 along a, 5.3 along b and 0.00 along c). That is summed over the 2 transitions within about 0.03 eV of the lowest.", "Some polarisation reaches 1 per μm at 0.81 eV, and at 1.47 eV all of them do, a spread of 0.66 eV. By axis, it is first reached at 1.15 eV along a, 0.81 eV along b and 1.47 eV along c.", "Up to 8 eV, the mean ε₂, smoothed, has a peak of 21 at 2.1 eV.", "Light of 589 nm lies above the direct gap, so the index there is the real part of a complex one, which we haven't tested and which can change fast with the wavelength. The mean index doesn't rise from 656 nm to 486, where it is 4.92 and 3.12, so it has no Abbe number.", "Sunlight (AM1.5G) offers 53.6 mA/cm² above the band gap of 0.81 eV, of which a film 500 nm thick on a mirror, with no reflection at its front, absorbs 51.5. With only the radiative loss of a perfect absorber with that gap, a film's efficiency would be 25.1%.", "The onsets share the error of HSE06's gap. In our tests on 27 semiconductors to which it gave under 1 eV, HSE06 missed the measured gap by 0.2 eV on average.", "The remaining notes are on the crystal's structure and ground state.", "At its size, the gap in r²SCAN is typically 20 to 40% too narrow, by our tests, and can be under half the real one."]}, "run_times": {"this_property": ["HSE06 single point with band energies (12 atoms, 54 k-points, bands at 3 k-points): 50 s on 32 vCPUs (AMD EPYC).", "r²SCAN single point with independent-particle optics, 2 runs (12 atoms, 90 k-points): 46 s (1 k-point for the optics, 61 empty bands) and 18 min (110 empty bands) on 4 vCPUs (AMD EPYC).", "Together these used 1.7 vCPU-hours."]}}